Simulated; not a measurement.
{"formula": "KMn(CN)3", "space_group": "P2_1/c", "property": "surface energy and band edges", "of": {"face": "(1 1 0)", "terminations": ["N (out of KN3), with C (out of 3 C) at 1.12 Å, K at 1.64 Å, N at 1.98 Å, CN at 2.34 Å, N at 2.71 Å, C at 2.79 Å, 2 Mn at 2.97 Å, C at 3.14 Å, N at 3.22 Å, C at 3.41 Å, C (out of CN) at 3.57 Å and N at 3.95 Å beneath it as cut", "N (out of CN), with C at 1.10 Å, KN3 at 2.19 Å, 2 C (out of 3 C) at 2.43 Å, 2 Mn at 2.91 Å, 3 C at 3.36 Å, KN2 (out of KN3) at 3.62 Å and K at 3.83 Å beneath it as cut"]}, "method": {"name": "r²SCAN on a slab", "program": "dft"}, "notes": ["The cut isn't flat, but goes round some atoms.", "The slab's two sides differ, so its energy and stress are their means, and any pair of numbers is in the order of the terminations.", "The slab is bare and stoichiometric. A learned potential (PET-OMat) chose its cut and starting positions, from which r²SCAN relaxed it, with its middle held.", "The remaining notes are on the crystal's structure and ground state.", "r²SCAN can choose the wrong magnetic order, or give one to a crystal that really has none."], "caution": "Some of these results are doubtful; see the notes after them.", "structure": {"cell": {"a": 6.777, "b": 7.376, "c": 11.997, "beta": 123.34}, "sites": [["K", "4e", 0.2178, 0.0769, 0.7447], ["Mn", "2a", 0, 0, 0], ["Mn", "2d", 0.5, 0, 0.5], ["C", "4e", 0.2384, 0.1485, 0.4646], ["C", "4e", 0.3182, 0.7202, 0.9611], ["C", "4e", 0.3836, 0.0179, 0.3137], ["N", "4e", 0.0807, 0.2414, 0.4434], ["N", "4e", 0.205, 0.648, 0.4378], ["N", "4e", 0.3122, 0.032, 0.2002]], "relaxed_in": "r²SCAN", "starting_structure": "a measured one from the Crystallography Open Database", "slab": {"atoms": 96, "thickness_A": 13.5, "surface_cell": {"a": 10.02, "b": 12.0, "gamma": 68.2}}}, "values": {"mean_surface_energy_J_per_m2": null, "ionisation_energy_eV": null, "electron_affinity_eV": null}, "ground_state": {"method": "r²SCAN", "program": "dft", "energy_above_hull_meV_per_atom": 138, "magnetic_order": "ferrimagnetic", "kind_of_order_is_decided_in_this_method": false}, "notes_on_the_results": {"notes": ["More than 3.5 Å below the face, neighbouring atoms move 2.0 Å against each other as the slab relaxes, so it may no longer be a piece of this crystal. So its figures are unreliable, and none is given as a value.", "The cut breaks 12.5 K–N (2.89 to 3.42 Å), 9.0 K–C (3.14 to 3.27 Å) and 5.4 Mn–N (2.17 to 2.20 Å) bonds per nm², besides 3.6 K–C (3.48 to 3.52 Å) contacts, for the two new faces together.", "The remaining notes are on the crystal's structure and ground state.", "The magnetic order is undecided, since the lowest states are too close to rank with confidence.", "Against the structure on which the magnetic orders were first compared, the lowest one's relaxation strains the crystal by up to 3.0% and shifts atoms by up to 0.08 Å.", "Calculated moments can open a gap as narrow as this crystal's in one that is really a metal, as r²SCAN's do in TaSe₂, though a real gap may also be wider."], "on_the_method": {"known_error": "None applies, since it gives no value."}}, "run_times": {"this_property": ["The learned potential PET-OMat, first guess at the structure, which DFT may not use (32 atoms): 13 s on 4 vCPUs (AMD EPYC).", "The learned potential PET-OMat, screening and relaxations of candidate slabs, 5 runs: from 3.1 min (at most 96 atoms, 1 face) to 11 min (at most 96 atoms, 12 faces) on 16 vCPUs, summing to 27 min.", "r²SCAN relaxation in a fixed cell, 6 runs (spin-polarised, cell with vacuum): from 71 s (64 atoms, 9 k-points, 7 steps) to 10 min (96 atoms, 6 k-points, 6 steps) on 16 vCPUs, summing to 28 min.", "r²SCAN single point, 10 runs (spin-polarised): from 44 s (32 atoms, 72 k-points) to 22 min (160 atoms, 9 k-points, cell with vacuum) on 16 vCPUs, summing to 81 min.", "r²SCAN single point, 2 runs (160 atoms, 30 k-points, spin-polarised, cell with vacuum): 12 to 30 min each on 32 vCPUs.", "r²SCAN single point with band energies, 2 runs (32 atoms, bands at 1 k-point, spin-polarised): 15 s (18 k-points) and 21 s (40 k-points) on 16 vCPUs (Intel Xeon).", "HSE06 single point with band energies (32 atoms, 18 k-points, bands at 5 k-points, spin-polarised): 69 s on 16 vCPUs (AMD EPYC).", "Together these used 59 vCPU-hours.", "These runs were for 4 cuts of its faces together."]}}